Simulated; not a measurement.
{"formula": "Sr2SnSe5", "space_group": "P2_12_12", "property": "the band gap in LAK, TASK, mTASK or HLE17, semilocal stand-ins for a hybrid", "method": {"name": "a meta-GGA made for gaps, starting from the crystal as relaxed in r²SCAN+rVV10", "program": "VASP 6.6.1", "settings": {"functional": "mTASK"}, "run_in": "mTASK", "in_general": "Each meta-GGA is self-consistent on the ground state's structure and magnetic order, without spin–orbit coupling. Against measured gaps, our mean signed errors for s–p semiconductors and for insulators over 4.5 eV were: TASK +0.1 and −0.5 eV, mTASK +0.4 and +0.5, LAK −0.2 and −2.4, HLE17 −0.3 and −1.7, and r²SCAN −0.6 and −2.5. All were low for oxides with empty d shells, and TASK averaged −0.7 in oxides and fluorides. VASP gives the levels, and our own scripts find the band edges. Any check in GPAW calls Libxc through a wrapper of our own for LAK and HLE17, and makes some of its PAW files afresh."}, "values": {"band_gap_in_mTASK_in_eV": 1.82, "excess_of_the_least_direct_gap_over_the_band_gap_in_mTASK_in_eV": 0.04}, "structure": {"cell": {"a": 12.113, "b": 16.569, "c": 8.609}, "sites": [["Sr", "4c", 0.1154, 0.1786, 0.2555], ["Sr", "4c", 0.1185, 0.1793, 0.758], ["Sr", "4c", 0.2461, 0.4305, 0.2426], ["Sr", "4c", 0.2484, 0.4292, 0.74], ["Sn", "4c", 0.0529, 0.6051, 0.5068], ["Sn", "4c", 0.09, 0.672, 0.9859], ["Se", "2a", 0, 0, 0.3462], ["Se", "2a", 0, 0, 0.8393], ["Se", "2b", 0, 0.5, 0.2789], ["Se", "2b", 0, 0.5, 0.727], ["Se", "4c", 0.0574, 0.8904, 0.5117], ["Se", "4c", 0.061, 0.8917, 0.0104], ["Se", "4c", 0.1208, 0.3255, 0.9954], ["Se", "4c", 0.1314, 0.3186, 0.4949], ["Se", "4c", 0.1267, 0.736, 0.7183], ["Se", "4c", 0.1317, 0.7488, 0.2328], ["Se", "4c", 0.2418, 0.0726, 0.5133], ["Se", "4c", 0.2462, 0.5697, 0.9875]], "relaxed_in": "r²SCAN+rVV10", "starting_structure": "a measured one from the Crystallography Open Database"}, "notes_on_the_results": {"notes": ["Band gap in mTASK, by VASP, on the structure that r²SCAN+rVV10 gave: 1.82 eV, indirect, from a point near k = (0.12, 0.36, 0) to Γ. At their nearest, the two edges' k-points lie 0.15 Å⁻¹ apart. The least direct gap is 1.85 eV, at Γ. Here k is in the reciprocal axes of the conventional cell.", "Band gap in r²SCAN+rVV10 itself, by our DFT code in the ground state: 1.29 eV, indirect, from the zone-boundary point k = (0, 0, 0.5) to Γ."]}, "run_times": {"this_calculation": ["VASP, mTASK ground state and band-edge search (64 atoms, 8 k-points): 1.7 h on 60 vCPUs (AMD EPYC)."]}}